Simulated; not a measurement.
{"formula": "YbAu2", "space_group": "I4/mmm", "property": "plasma frequency and Fermi velocity", "method": {"name": "r²SCAN", "program": "The DFT code and BoltzTraP2 26.3.1", "known_error": "In our tests on 28 metals, its plasma frequencies missed the measured ones by 13% in the median and were mostly too high, most of all in the magnets Fe and FeSn, at 1.7 and 2.6 times the measured."}, "notes": ["BoltzTraP2 interpolated the bands from 466 irreducible k-points. The sums over the Fermi surface are at 300 K, without spin–orbit coupling, averaged over magnetic domains. The plasma frequency is Drude's, unscreened. All electrons are taken to have one mean free path λ, which isn't calculated. Correlations that make electrons heavier are left out.", "These are the figures of the magnetic order that is given, and can change much with that order.", "The remaining notes are on the crystal's structure and ground state.", "r²SCAN binds trivalent Yb too weakly, by about 0.6 eV for each Yb atom beyond its usual error, and divalent YbCl₂ by 0.4, in our tests against measurement. It also puts Yb's filled 4f levels too high, which narrows the gap of a compound of divalent Yb or closes it."], "caution": "The crystal's structure or ground state is in some doubt; see the notes after the results.", "values": {"plasma_frequency_eV": 3.12, "rms_fermi_velocity_1e5_m_per_s": 2.1, "resistivity_times_mean_free_path_1e-16_ohm_m2": 14.7, "lowest_plasma_frequency_eV": 2.96, "highest_plasma_frequency_eV": 3.4, "resistivity_times_mean_free_path_along_best_axis_1e-16_ohm_m2": 12.9, "resistivity_times_mean_free_path_along_worst_axis_1e-16_ohm_m2": 15.7}, "structure": {"cell": {"a": 3.718, "c": 9.036}, "sites": [["Yb", "2a", 0, 0, 0], ["Au", "4e", 0, 0, 0.3342]], "relaxed_in": "r²SCAN", "starting_structure": "a measured one from the Crystallography Open Database"}, "ground_state": {"method": "r²SCAN", "program": "dft", "energy_above_hull_meV_per_atom": 0, "magnetic_order": "antiferromagnetic"}, "notes_on_the_results": {"notes": ["The plasma frequency is 2.96 eV in the ab plane and 3.40 along c, with a root mean square of 3.12. On their own k-mesh, these sums have 1.76 states per eV and atom at the Fermi level.", "The resistivity times λ is 15.7 × 10⁻¹⁶ Ω m² in the ab plane and 12.9 along c, with a harmonic mean of 14.7.", "The remaining notes are on the crystal's structure and ground state.", "Its volume ends 7% larger than in the measured structure from which it began, which is beyond the usual error.", "DFT often gives a metal weak moments that the real one lacks, so this one's may not be real.", "Spin–orbit coupling takes the ground state's density of states at the Fermi level from 1.49 to 1.94 per eV per atom. So large a change may come from a sharp peak, and is then unreliable.", "Spin–orbit coupling takes the ground state's largest spin moment from 0.35 to 0.24 μB."]}, "run_times": {"this_property": ["r²SCAN single point with band energies, 3 runs (6 atoms, 2,048 k-points, spin-polarised): from 1.7 min (bands at 184 k-points) to 2.1 min (bands at 466 k-points) on 16 vCPUs (AMD EPYC), summing to 5.9 min.", "BoltzTraP2, band interpolation and Boltzmann transport, 2 runs (6 atoms): 17 s (14 bands, 184 irreducible k-points) and 19 s (16 bands, 466 irreducible k-points) on 4 vCPUs (AMD EPYC).", "Together these used 96 vCPU-minutes."]}}